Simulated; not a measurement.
{"material": "amorphous BeO on Si", "family": "amorphous insulators on silicon, germanium and other cubic channels", "design": {"channel": "Si", "host": "Be", "guest": null, "share": 0.2, "nitrogen": 0}, "what": "one periodic stack of amorphous BeO and Si(001), with two interfaces", "formula": "Be84O100Si88", "method": "A stack is periodic, with two abrupt interfaces on Si(001), and has no native oxide, interlayer, hydrogen or fixed charge. The insulator has just enough extra anions to take the electrons of the faces' cut bonds. The insulator was melted and quenched between the faces by the learned potential PET-MAD, with every mass set to 25 u, under restraints that keep the channel whole, its back bonds free of anions, the anions apart and the film unpolarised. Then r²SCAN relaxed it for up to about eight steps at one k-point, with the channel's inner planes held, and lined up the two sides by the potentials at their atoms. The insulator's edges are medians over 6 cells of the glass alone, which PET-MAD quenched and r²SCAN relaxed. They are from PBE0 with 1/ε∞ of exact exchange, in one snapshot of PET-MAD's zero-point and 300 K vibrations. The channel's edges are HSE06's at r²SCAN's lattice, with the valence edge raised as spin–orbit coupling raises r²SCAN's. The code is our DFT code, but for the channel's lattice and spin–orbit shift and the glass's ε∞, which are VASP's.", "check_against_measurements": {"summary": "This method failed its check, against internal photoemission from one group on 12 channels and photoemission from seven groups on silicon. Between channels, a change in the insulator's conduction edge over the channel's valence edge was 0.68 eV off (root mean square), where 0.5 was allowed and predicting no change gives 0.70. A change of insulator was 0.69 eV off for electrons, against 0.64, and 0.87 for holes, against 0.92. Without silica, both were about twice as far off as predicting no change. Against internal photoemission, the conduction edges of insulators other than silica lay 0.5 eV too low on silicon, on average, and 0.5 eV too high on germanium. Barriers for holes were 0.7 eV too high on average, and Al₂O₃'s and HfO₂'s on silicon 0.9 to 2.3 eV too high. Nine of the alloy channels weren't compared, SiGe among them. The channel's gap, which the barrier for electrons subtracts, is unchecked, as are the density, the permittivity and the bonds.", "properties": {}}, "caveats": ["The potential feels no long-range field, and it sets where the ions near the interface end up, and so the interface's dipole. Melting eight pairs again in r²SCAN moved their mean barriers by up to 0.7 eV, and the standard errors leave that out.", "A stack has a gap if r²SCAN gives it over 0.3 eV at its one k-point. The others are averaged in, and the mean is unsound if they are the majority.", "By our own rule, a cell is partly crystallised if its cations' strongest Bragg peak is over half a perfect crystal's. Glassy ones have 0.15 to 0.4 of it, and some lie between.", "The hybrid's gaps of these glasses can miss those of real films by about 2 eV either way. Silica's is 9.9 eV against a measured 8.9 (Afanas'ev and Stesmans, 2000)."], "this_stack": {"electron_barrier_ev": 3.077, "hole_barrier_ev": 4.14, "r2scan_gap_at_one_k_point_ev": 1.301}, "mean_of_all_stacks": {"electron_barrier_ev": 2.825, "hole_barrier_ev": 4.393, "percent_with_a_gap": 90.0}, "partly_crystallised": false, "strongest_bragg_peak_of_the_cations": 0.232, "mean_atom_of_the_channel_faces": {"bonds_to_insulator_anions": 2.0, "bonds_to_insulator_cations": 0.0, "bonds_along_the_face": 0.0, "share_with_under_four_bonds": 0.0}, "largest_force_left_ev_angstrom": 0.079, "quench_ps": 15.0, "structure_from_learned_potential": {"lattice_angstrom": [[10.88, 0.0, 0.0], [0.0, 10.88, 0.0], [0.0, 0.0, 30.118]], "sites_fractional": [["Si", 0.0242, 0.0146, 0.4547], ["Si", 0.228, 0.2302, 0.4484], ["Si", 0.018, 0.5222, 0.4521], ["Si", 0.2382, 0.7189, 0.4491], ["Si", 0.5206, 0.0296, 0.4555], ["Si", 0.7339, 0.2341, 0.4525], ["Si", 0.5219, 0.5073, 0.448], ["Si", 0.7223, 0.7226, 0.451], ["Si", 0.1167, 0.373, 0.4072], ["Si", 0.3795, 0.1281, 0.4068], ["Si", 0.1271, 0.8695, 0.409], ["Si", 0.3813, 0.6195, 0.4044], ["Si", 0.6313, 0.3702, 0.4041], ["Si", 0.8752, 0.1186, 0.4099], ["Si", 0.6175, 0.8742, 0.4099], ["Si", 0.8739, 0.6266, 0.4072], ["Si", 0.9945, 0.246, 0.3622], ["Si", 0.2513, 0.9985, 0.363], ["Si", 0.9991, 0.7519, 0.362], ["Si", 0.2484, 0.4962, 0.3618], ["Si", 0.5, 0.2513, 0.3603], ["Si", 0.7487, 0.9957, 0.3636], ["Si", 0.4987, 0.7528, 0.3611], ["Si", 0.7538, 0.4995, 0.361], ["Si", 0.125, 0.125, 0.3161], ["Si", 0.375, 0.375, 0.3161], ["Si", 0.125, 0.625, 0.3161], ["Si", 0.375, 0.875, 0.3161], ["Si", 0.625, 0.125, 0.3161], ["Si", 0.875, 0.375, 0.3161], ["Si", 0.625, 0.625, 0.3161], ["Si", 0.875, 0.875, 0.3161], ["Si", 0.0, 0.0, 0.2709], ["Si", 0.25, 0.25, 0.2709], ["Si", 0.0, 0.5, 0.2709], ["Si", 0.25, 0.75, 0.2709], ["Si", 0.5, 0.0, 0.2709], ["Si", 0.75, 0.25, 0.2709], ["Si", 0.5, 0.5, 0.2709], ["Si", 0.75, 0.75, 0.2709], ["Si", 0.125, 0.375, 0.2258], ["Si", 0.375, 0.125, 0.2258], ["Si", 0.125, 0.875, 0.2258], ["Si", 0.375, 0.625, 0.2258], ["Si", 0.625, 0.375, 0.2258], ["Si", 0.875, 0.125, 0.2258], ["Si", 0.625, 0.875, 0.2258], ["Si", 0.875, 0.625, 0.2258], ["Si", 0.0, 0.25, 0.1806], ["Si", 0.25, 0.0, 0.1806], ["Si", 0.0, 0.75, 0.1806], ["Si", 0.25, 0.5, 0.1806], ["Si", 0.5, 0.25, 0.1806], ["Si", 0.75, 0.0, 0.1806], ["Si", 0.5, 0.75, 0.1806], ["Si", 0.75, 0.5, 0.1806], ["Si", 0.125, 0.125, 0.1355], ["Si", 0.375, 0.375, 0.1355], ["Si", 0.125, 0.625, 0.1355], ["Si", 0.375, 0.875, 0.1355], ["Si", 0.625, 0.125, 0.1355], ["Si", 0.875, 0.375, 0.1355], ["Si", 0.625, 0.625, 0.1355], ["Si", 0.875, 0.875, 0.1355], ["Si", 0.0007, 0.9965, 0.0889], ["Si", 0.2542, 0.2476, 0.0913], ["Si", 0.9993, 0.4991, 0.0911], ["Si", 0.2516, 0.7536, 0.0889], ["Si", 0.4993, 0.9958, 0.0891], ["Si", 0.7527, 0.2521, 0.0912], ["Si", 0.4999, 0.4998, 0.0902], ["Si", 0.7494, 0.7552, 0.0893], ["Si", 0.1296, 0.3742, 0.0482], ["Si", 0.374, 0.1219, 0.0451], ["Si", 0.1284, 0.8766, 0.0414], ["Si", 0.3807, 0.629, 0.0443], ["Si", 0.6311, 0.3783, 0.0466], ["Si", 0.8763, 0.129, 0.0458], ["Si", 0.6249, 0.8776, 0.0406], ["Si", 0.8805, 0.6302, 0.047], ["Si", 0.022, 0.2378, 0.0029], ["Si", 0.2282, 0.0279, 0.996], ["Si", 0.0237, 0.7252, 0.999], ["Si", 0.2362, 0.5153, 0.0045], ["Si", 0.5187, 0.2359, 0.0048], ["Si", 0.7286, 0.0348, 1.0], ["Si", 0.5236, 0.7263, 0.9954], ["Si", 0.7382, 0.5263, 0.0032], ["O", 0.3599, 0.488, 0.8032], ["O", 0.5931, 0.4653, 0.902], ["O", 0.8142, 0.4641, 0.8083], ["Be", 0.8176, 0.741, 0.5972], ["Be", 0.4765, 0.3208, 0.5761], ["O", 0.3086, 0.8357, 0.571], ["O", 0.7787, 0.0523, 0.8751], ["Be", 0.8502, 0.9881, 0.6037], ["Be", 0.8869, 0.4654, 0.7656], ["Be", 0.7928, 0.4908, 0.6873], ["Be", 0.7705, 0.8672, 0.6796], ["Be", 0.1187, 0.3818, 0.8758], ["Be", 0.8751, 0.3911, 0.521], ["Be", 0.0877, 0.6121, 0.7275], ["O", 0.7723, 0.787, 0.4965], ["O", 0.9, 0.5114, 0.6522], ["Be", 0.9664, 0.8055, 0.7398], ["O", 0.0558, 0.8335, 0.7807], ["Be", 0.5569, 0.5883, 0.8801], ["O", 0.6636, 0.6347, 0.8471], ["Be", 0.3348, 0.7043, 0.6053], ["Be", 0.3027, 0.1443, 0.7647], ["Be", 0.7913, 0.9024, 0.773], ["Be", 0.4027, 0.099, 0.5343], ["Be", 0.6798, 0.5104, 0.8127], ["Be", 0.1739, 0.303, 0.6376], ["Be", 0.7298, 0.9289, 0.9082], ["O", 0.3393, 0.2313, 0.804], ["Be", 0.3266, 0.589, 0.8345], ["O", 0.804, 0.477, 0.9583], ["O", 0.9641, 0.6829, 0.7167], ["Be", 0.2401, 0.9587, 0.5817], ["O", 0.8317, 0.3807, 0.8903], ["Be", 0.676, 0.0952, 0.7426], ["O", 0.5648, 0.1691, 0.8443], ["O", 0.1322, 0.5328, 0.6825], ["O", 0.2982, 0.8271, 0.8001], ["Be", 0.618, 0.3084, 0.6357], ["O", 0.9799, 0.2913, 0.9547], ["O", 0.375, 0.4226, 0.5675], ["Be", 0.373, 0.3808, 0.9352], ["Be", 0.0272, 0.2129, 0.7033], ["Be", 0.0652, 0.1962, 0.9218], ["Be", 0.4931, 0.8744, 0.913], ["Be", 0.9667, 0.0996, 0.5415], ["Be", 0.2864, 0.3648, 0.7953], ["O", 0.1364, 0.6109, 0.4598], ["O", 0.0218, 0.0774, 0.6851], ["Be", 0.331, 0.9331, 0.7655], ["Be", 0.9365, 0.6795, 0.6661], ["Be", 0.2248, 0.4327, 0.703], ["Be", 0.1605, 0.5617, 0.9307], ["Be", 0.5837, 0.5423, 0.7243], ["O", 0.1254, 0.9558, 0.6132], ["Be", 0.5155, 0.3791, 0.8693], ["O", 0.207, 0.6964, 0.7356], ["O", 0.5261, 0.7848, 0.5289], ["Be", 0.9722, 0.6271, 0.5376], ["O", 0.9847, 0.0432, 0.8074], ["O", 0.3034, 0.3607, 0.6682], ["O", 0.7965, 0.9927, 0.954], ["Be", 0.0973, 0.9804, 0.7854], ["O", 0.3759, 0.8662, 0.8828], ["Be", 0.4838, 0.4713, 0.7805], ["O", 0.0523, 0.3144, 0.6683], ["Be", 0.845, 0.3577, 0.8415], ["Be", 0.04, 0.8427, 0.6131], ["Be", 0.4045, 0.8666, 0.8296], ["O", 0.4355, 0.0075, 0.7987], ["O", 0.0499, 0.7239, 0.6382], ["Be", 0.0932, 0.362, 0.7696], ["Be", 0.7549, 0.75, 0.8501], ["Be", 0.6, 0.2588, 0.8068], ["Be", 0.3968, 0.841, 0.5238], ["O", 0.9822, 0.9841, 0.508], ["O", 0.5963, 0.587, 0.7731], ["Be", 0.1225, 0.0591, 0.6493], ["O", 0.6726, 0.5649, 0.6855], ["O", 0.6877, 0.7716, 0.5804], ["O", 0.9674, 0.7714, 0.9539], ["Be", 0.0225, 0.4487, 0.6678], ["Be", 0.4365, 0.3706, 0.6903], ["Be", 0.9324, 0.4134, 0.9271], ["Be", 0.2961, 0.2342, 0.8794], ["O", 0.825, 0.8033, 0.808], ["Be", 0.72, 0.1096, 0.6676], ["O", 0.5428, 0.8188, 0.8154], ["Be", 0.8916, 0.0323, 0.6977], ["O", 0.1223, 0.609, 0.9862], ["Be", 0.7278, 0.4415, 0.9153], ["O", 0.1659, 0.2638, 0.8967], ["Be", 0.3074, 0.7628, 0.7043], ["O", 0.3708, 0.1642, 0.7186], ["Be", 0.9227, 0.7818, 0.9073], ["Be", 0.3524, 0.7243, 0.9024], ["O", 0.0562, 0.4826, 0.9063], ["O", 0.8, 0.9912, 0.6517], ["O", 0.4543, 0.43, 0.4852], ["Be", 0.1322, 0.7044, 0.8692], ["O", 0.8932, 0.3623, 0.575], ["O", 0.4717, 0.6412, 0.6004], ["Be", 0.317, 0.9907, 0.902], ["O", 0.1211, 0.1336, 0.9822], ["O", 0.8639, 0.1062, 0.5758], ["Be", 0.0389, 0.3193, 0.5719], ["Be", 0.4193, 0.1267, 0.8315], ["O", 0.8638, 0.9021, 0.7255], ["O", 0.3865, 0.347, 0.8857], ["Be", 0.9632, 0.8167, 0.8211], ["O", 0.8018, 0.3054, 0.493], ["O", 0.4727, 0.7643, 0.946], ["Be", 0.3891, 0.3404, 0.5164], ["O", 0.4647, 0.2236, 0.5416], ["O", 0.2199, 0.3717, 0.7473], ["O", 0.8121, 0.7423, 0.6518], ["Be", 0.6677, 0.7978, 0.5307], ["O", 0.6314, 0.1291, 0.4676], ["Be", 0.108, 0.5245, 0.8085], ["O", 0.4455, 0.309, 0.9683], ["O", 0.7303, 0.2254, 0.6327], ["Be", 0.5622, 0.9448, 0.7953], ["O", 0.9646, 0.5013, 0.5046], ["Be", 0.7635, 0.2731, 0.7349], ["O", 0.3412, 0.1022, 0.8751], ["O", 0.1802, 0.6375, 0.825], ["O", 0.628, 0.6079, 0.4641], ["Be", 0.1942, 0.1755, 0.5322], ["O", 0.2317, 0.6187, 0.5773], ["Be", 0.2991, 0.2136, 0.68], ["O", 0.7855, 0.8029, 0.8955], ["O", 0.1448, 0.3853, 0.5938], ["O", 0.0286, 0.5066, 0.7653], ["O", 0.5273, 0.2763, 0.6715], ["O", 0.2175, 0.1633, 0.644], ["Be", 0.2075, 0.7303, 0.5436], ["O", 0.3963, 0.8735, 0.7191], ["O", 0.055, 0.7442, 0.5325], ["O", 0.9832, 0.1021, 0.8992], ["O", 0.5756, 0.3991, 0.5999], ["Be", 0.1675, 0.6565, 0.6529], ["O", 0.0589, 0.2046, 0.5439], ["O", 0.1356, 0.393, 0.824], ["O", 0.6238, 0.1378, 0.9859], ["O", 0.2639, 0.273, 0.4998], ["O", 0.0098, 0.7723, 0.8661], ["O", 0.8187, 0.4023, 0.7252], ["Be", 0.4811, 0.5059, 0.5909], ["O", 0.7996, 0.1425, 0.7135], ["O", 0.4239, 0.632, 0.8697], ["Be", 0.883, 0.4972, 0.6008], ["Be", 0.2455, 0.4791, 0.5781], ["O", 0.2742, 0.4752, 0.9537], ["O", 0.9128, 0.8673, 0.5845], ["O", 0.5894, 0.0536, 0.6973], ["O", 0.2148, 0.0301, 0.7643], ["O", 0.2879, 0.7643, 0.4971], ["O", 0.5752, 0.398, 0.8195], ["Be", 0.1935, 0.7488, 0.7838], ["O", 0.8763, 0.6145, 0.5744], ["Be", 0.9112, 0.1049, 0.8516], ["O", 0.6451, 0.2309, 0.7596], ["Be", 0.861, 0.0691, 0.9172], ["O", 0.1329, 0.1176, 0.4631], ["Be", 0.6837, 0.6994, 0.6718], ["O", 0.4449, 0.9934, 0.5013], ["Be", 0.8218, 0.2314, 0.5948], ["Be", 0.9641, 0.1756, 0.7907], ["Be", 0.5027, 0.1649, 0.702], ["O", 0.4759, 0.4553, 0.7268], ["Be", 0.5533, 0.7301, 0.5759], ["O", 0.6825, 0.9872, 0.7755], ["Be", 0.9703, 0.8576, 0.5354], ["O", 0.2717, 0.0734, 0.5529], ["O", 0.8836, 0.2322, 0.8259], ["Be", 0.6356, 0.0764, 0.8726], ["O", 0.6311, 0.6234, 0.9872], ["O", 0.0166, 0.2492, 0.7527], ["Be", 0.5275, 0.9103, 0.7017], ["O", 0.6329, 0.8202, 0.6896], ["O", 0.2837, 0.9784, 0.9508], ["O", 0.2159, 0.6804, 0.9085], ["O", 0.5913, 0.9652, 0.9029], ["Be", 0.5842, 0.6918, 0.8074], ["O", 0.2947, 0.715, 0.6557]]}, "structure_after_r2scan": {"lattice_angstrom": [[10.88, 0.0, 0.0], [0.0, 10.88, 0.0], [0.0, 0.0, 30.118]], "sites_fractional": [["Si", 0.024, 0.0145, 0.4532], ["Si", 0.2269, 0.2297, 0.446], ["Si", 0.018, 0.5192, 0.451], ["Si", 0.2356, 0.7156, 0.4489], ["Si", 0.5185, 0.0279, 0.4549], ["Si", 0.7317, 0.2297, 0.452], ["Si", 0.5251, 0.5089, 0.4492], ["Si", 0.7264, 0.7228, 0.4516], ["Si", 0.1155, 0.3715, 0.4057], ["Si", 0.3804, 0.1273, 0.4061], ["Si", 0.1273, 0.868, 0.409], ["Si", 0.3824, 0.619, 0.4055], ["Si", 0.631, 0.37, 0.405], ["Si", 0.8752, 0.1184, 0.4092], ["Si", 0.6183, 0.873, 0.4105], ["Si", 0.875, 0.6261, 0.4071], ["Si", 0.9934, 0.2451, 0.3611], ["Si", 0.2508, 0.9982, 0.3625], ["Si", 0.9994, 0.7515, 0.3615], ["Si", 0.2494, 0.4973, 0.3616], ["Si", 0.5009, 0.2524, 0.3601], ["Si", 0.7479, 0.9949, 0.3632], ["Si", 0.4987, 0.7519, 0.3613], ["Si", 0.7529, 0.4987, 0.361], ["Si", 0.125, 0.125, 0.3161], ["Si", 0.375, 0.375, 0.3161], ["Si", 0.125, 0.625, 0.3161], ["Si", 0.375, 0.875, 0.3161], ["Si", 0.625, 0.125, 0.3161], ["Si", 0.875, 0.375, 0.3161], ["Si", 0.625, 0.625, 0.3161], ["Si", 0.875, 0.875, 0.3161], ["Si", 0.0, 0.0, 0.2709], ["Si", 0.25, 0.25, 0.2709], ["Si", 0.0, 0.5, 0.2709], ["Si", 0.25, 0.75, 0.2709], ["Si", 0.5, 0.0, 0.2709], ["Si", 0.75, 0.25, 0.2709], ["Si", 0.5, 0.5, 0.2709], ["Si", 0.75, 0.75, 0.2709], ["Si", 0.125, 0.375, 0.2258], ["Si", 0.375, 0.125, 0.2258], ["Si", 0.125, 0.875, 0.2258], ["Si", 0.375, 0.625, 0.2258], ["Si", 0.625, 0.375, 0.2258], ["Si", 0.875, 0.125, 0.2258], ["Si", 0.625, 0.875, 0.2258], ["Si", 0.875, 0.625, 0.2258], ["Si", 0.0, 0.25, 0.1806], ["Si", 0.25, 0.0, 0.1806], ["Si", 0.0, 0.75, 0.1806], ["Si", 0.25, 0.5, 0.1806], ["Si", 0.5, 0.25, 0.1806], ["Si", 0.75, 0.0, 0.1806], ["Si", 0.5, 0.75, 0.1806], ["Si", 0.75, 0.5, 0.1806], ["Si", 0.125, 0.125, 0.1355], ["Si", 0.375, 0.375, 0.1355], ["Si", 0.125, 0.625, 0.1355], ["Si", 0.375, 0.875, 0.1355], ["Si", 0.625, 0.125, 0.1355], ["Si", 0.875, 0.375, 0.1355], ["Si", 0.625, 0.625, 0.1355], ["Si", 0.875, 0.875, 0.1355], ["Si", 0.0001, 0.9971, 0.0888], ["Si", 0.2533, 0.248, 0.0914], ["Si", 0.9986, 0.5, 0.0912], ["Si", 0.2503, 0.7546, 0.0887], ["Si", 0.4977, 0.9969, 0.0892], ["Si", 0.7515, 0.253, 0.0912], ["Si", 0.4995, 0.5005, 0.0901], ["Si", 0.7486, 0.7552, 0.0892], ["Si", 0.1281, 0.3746, 0.0481], ["Si", 0.3727, 0.1234, 0.0449], ["Si", 0.1268, 0.8774, 0.0405], ["Si", 0.379, 0.6296, 0.0439], ["Si", 0.6301, 0.3792, 0.0462], ["Si", 0.8745, 0.1288, 0.0456], ["Si", 0.6229, 0.8778, 0.0406], ["Si", 0.8792, 0.6301, 0.0466], ["Si", 0.0201, 0.2384, 0.003], ["Si", 0.2278, 0.0294, 0.9958], ["Si", 0.021, 0.7255, 0.9986], ["Si", 0.2337, 0.5163, 0.0043], ["Si", 0.5168, 0.2377, 0.0049], ["Si", 0.7253, 0.0353, 0.0002], ["Si", 0.5223, 0.7263, 0.9953], ["Si", 0.7371, 0.5267, 0.0029], ["O", 0.3574, 0.4841, 0.8019], ["O", 0.5899, 0.4637, 0.9009], ["O", 0.8115, 0.4619, 0.807], ["Be", 0.8126, 0.7358, 0.5954], ["Be", 0.4648, 0.3219, 0.5749], ["O", 0.3033, 0.837, 0.5702], ["O", 0.7756, 0.0526, 0.8746], ["Be", 0.8408, 0.9842, 0.6007], ["Be", 0.8834, 0.4618, 0.7639], ["Be", 0.7879, 0.4865, 0.6855], ["Be", 0.7652, 0.8639, 0.677], ["Be", 0.1144, 0.3806, 0.8744], ["Be", 0.87, 0.3876, 0.5196], ["Be", 0.088, 0.6113, 0.723], ["O", 0.7786, 0.7869, 0.4982], ["O", 0.8938, 0.5051, 0.6504], ["Be", 0.9642, 0.8033, 0.7374], ["O", 0.0513, 0.8306, 0.7789], ["Be", 0.5533, 0.5878, 0.8796], ["O", 0.6598, 0.6326, 0.8461], ["Be", 0.3302, 0.7114, 0.6043], ["Be", 0.299, 0.1394, 0.7611], ["Be", 0.7845, 0.8961, 0.7699], ["Be", 0.3915, 0.0993, 0.5318], ["Be", 0.677, 0.5069, 0.8118], ["Be", 0.1653, 0.2995, 0.6351], ["Be", 0.7259, 0.9277, 0.9078], ["O", 0.3406, 0.2285, 0.799], ["Be", 0.3221, 0.5847, 0.8331], ["O", 0.8014, 0.479, 0.9571], ["O", 0.9635, 0.682, 0.7139], ["Be", 0.2291, 0.9596, 0.5778], ["O", 0.8288, 0.3796, 0.8894], ["Be", 0.67, 0.0912, 0.7401], ["O", 0.5604, 0.1648, 0.8426], ["O", 0.1286, 0.532, 0.6777], ["O", 0.294, 0.823, 0.7993], ["Be", 0.6101, 0.3062, 0.6329], ["O", 0.9769, 0.2927, 0.9549], ["O", 0.3637, 0.4251, 0.5669], ["Be", 0.37, 0.3812, 0.9349], ["Be", 0.022, 0.2086, 0.7017], ["Be", 0.0621, 0.1958, 0.9224], ["Be", 0.4889, 0.8736, 0.9128], ["Be", 0.957, 0.0969, 0.5386], ["Be", 0.2861, 0.3612, 0.7914], ["O", 0.1367, 0.606, 0.4612], ["O", 0.0154, 0.0747, 0.6822], ["Be", 0.3273, 0.9278, 0.7641], ["Be", 0.9343, 0.6811, 0.6638], ["Be", 0.2191, 0.4311, 0.6994], ["Be", 0.1572, 0.5611, 0.93], ["Be", 0.5799, 0.5393, 0.7229], ["O", 0.1123, 0.9558, 0.6082], ["Be", 0.5115, 0.378, 0.8683], ["O", 0.2051, 0.6918, 0.7345], ["O", 0.5234, 0.7865, 0.5271], ["Be", 0.9674, 0.6217, 0.5362], ["O", 0.9869, 0.0413, 0.8082], ["O", 0.2987, 0.3572, 0.6654], ["O", 0.7912, 0.9923, 0.9536], ["Be", 0.0952, 0.9762, 0.7844], ["O", 0.3723, 0.8653, 0.8819], ["Be", 0.481, 0.4675, 0.7791], ["O", 0.0482, 0.312, 0.6676], ["Be", 0.8436, 0.3562, 0.8405], ["Be", 0.0287, 0.841, 0.6071], ["Be", 0.4004, 0.8635, 0.8286], ["O", 0.4312, 0.0034, 0.7973], ["O", 0.0416, 0.7249, 0.6339], ["Be", 0.0899, 0.3594, 0.7671], ["Be", 0.7508, 0.7492, 0.8487], ["Be", 0.5936, 0.255, 0.8049], ["Be", 0.3923, 0.8413, 0.5222], ["O", 0.9738, 0.9814, 0.5053], ["O", 0.5922, 0.5841, 0.772], ["Be", 0.1122, 0.057, 0.6449], ["O", 0.6681, 0.5621, 0.684], ["O", 0.6807, 0.7608, 0.5795], ["O", 0.9648, 0.7695, 0.953], ["Be", 0.0184, 0.4464, 0.665], ["Be", 0.4312, 0.3667, 0.6887], ["Be", 0.9292, 0.4135, 0.9265], ["Be", 0.2921, 0.2332, 0.8807], ["O", 0.8201, 0.8011, 0.8062], ["Be", 0.7138, 0.1066, 0.6647], ["O", 0.539, 0.8159, 0.8144], ["Be", 0.8859, 0.0289, 0.695], ["O", 0.1199, 0.6094, 0.9857], ["Be", 0.7251, 0.4408, 0.9144], ["O", 0.1619, 0.2641, 0.8967], ["Be", 0.3003, 0.7605, 0.7024], ["O", 0.3631, 0.1583, 0.7143], ["Be", 0.9192, 0.7798, 0.9063], ["Be", 0.3475, 0.723, 0.9006], ["O", 0.0536, 0.4825, 0.905], ["O", 0.7931, 0.9876, 0.6491], ["O", 0.4574, 0.4346, 0.4877], ["Be", 0.1262, 0.6987, 0.8677], ["O", 0.8856, 0.3584, 0.5737], ["O", 0.4616, 0.6424, 0.5979], ["Be", 0.3133, 0.9909, 0.9007], ["O", 0.1196, 0.1347, 0.982], ["O", 0.8557, 0.1026, 0.5735], ["Be", 0.0311, 0.3163, 0.569], ["Be", 0.414, 0.1247, 0.8291], ["O", 0.8595, 0.8985, 0.7232], ["O", 0.3827, 0.3455, 0.8852], ["Be", 0.9588, 0.8127, 0.8193], ["O", 0.7954, 0.2995, 0.4936], ["O", 0.4709, 0.7631, 0.9456], ["Be", 0.3828, 0.3406, 0.5142], ["O", 0.4533, 0.2234, 0.541], ["O", 0.2163, 0.3739, 0.7446], ["O", 0.8077, 0.739, 0.65], ["Be", 0.6654, 0.7925, 0.5302], ["O", 0.6292, 0.1257, 0.4684], ["Be", 0.1033, 0.5207, 0.806], ["O", 0.4431, 0.3083, 0.9675], ["O", 0.7214, 0.2218, 0.6298], ["Be", 0.5576, 0.9413, 0.7938], ["O", 0.9617, 0.496, 0.5035], ["Be", 0.7575, 0.2692, 0.7329], ["O", 0.3342, 0.1017, 0.8726], ["O", 0.1758, 0.6327, 0.8235], ["O", 0.6322, 0.6092, 0.466], ["Be", 0.1794, 0.168, 0.5239], ["O", 0.2167, 0.6199, 0.5811], ["Be", 0.2948, 0.2088, 0.675], ["O", 0.782, 0.8023, 0.8942], ["O", 0.1339, 0.3841, 0.5924], ["O", 0.0239, 0.5026, 0.7626], ["O", 0.5204, 0.272, 0.6689], ["O", 0.2094, 0.1602, 0.6399], ["Be", 0.1968, 0.7298, 0.5427], ["O", 0.3923, 0.8692, 0.7179], ["O", 0.0454, 0.7422, 0.5312], ["O", 0.9798, 0.1017, 0.8997], ["O", 0.5653, 0.3996, 0.5984], ["Be", 0.1634, 0.6534, 0.6417], ["O", 0.0481, 0.2038, 0.5402], ["O", 0.1297, 0.3894, 0.8223], ["O", 0.6218, 0.139, 0.9861], ["O", 0.2584, 0.2771, 0.4971], ["O", 0.0045, 0.7681, 0.8645], ["O", 0.812, 0.3987, 0.724], ["Be", 0.4711, 0.5064, 0.5888], ["O", 0.7933, 0.1393, 0.7108], ["O", 0.4196, 0.6297, 0.8681], ["Be", 0.8749, 0.4917, 0.5994], ["Be", 0.2349, 0.4784, 0.5782], ["O", 0.2721, 0.4759, 0.9533], ["O", 0.8988, 0.8633, 0.5808], ["O", 0.5837, 0.0499, 0.6945], ["O", 0.2122, 0.0252, 0.7628], ["O", 0.2828, 0.7598, 0.4978], ["O", 0.5721, 0.3945, 0.8183], ["Be", 0.1903, 0.7437, 0.7824], ["O", 0.8717, 0.6092, 0.573], ["Be", 0.9102, 0.1042, 0.8516], ["O", 0.6405, 0.2258, 0.7582], ["Be", 0.8568, 0.0685, 0.9172], ["O", 0.1348, 0.1161, 0.4652], ["Be", 0.6793, 0.6958, 0.6695], ["O", 0.4387, 0.9921, 0.5002], ["Be", 0.813, 0.2278, 0.5917], ["Be", 0.9663, 0.173, 0.7906], ["Be", 0.4952, 0.159, 0.6982], ["O", 0.4742, 0.4491, 0.7256], ["Be", 0.5462, 0.727, 0.5733], ["O", 0.6761, 0.9816, 0.7723], ["Be", 0.946, 0.8488, 0.5294], ["O", 0.2595, 0.0717, 0.5482], ["O", 0.8843, 0.2309, 0.8252], ["Be", 0.632, 0.0746, 0.8717], ["O", 0.6301, 0.624, 0.9868], ["O", 0.0154, 0.2439, 0.7512], ["Be", 0.5226, 0.9055, 0.7001], ["O", 0.6282, 0.8164, 0.6876], ["O", 0.2835, 0.9829, 0.95], ["O", 0.2117, 0.6795, 0.9071], ["O", 0.5875, 0.9639, 0.902], ["Be", 0.5793, 0.6883, 0.8065], ["O", 0.2859, 0.7198, 0.6535]]}, "definitions": "The barrier for holes is the channel's valence edge less the insulator's, and that for electrons is the insulator's conduction edge less the channel's. By our own rule, the glass's valence edge passes over one filled level for every 20 anions, which in oxides usually puts it 0.2 to 0.7 eV under the highest, and with nitrogen can put it further. Its conduction edge passes over up to as many empty levels that are spread over fewer than ten atoms.", "run_times": ["r²SCAN and HSE06 on the channel's crystal in our DFT code (8 atoms): 26 s on 16 vCPUs (Intel Xeon).", "melt, quench and vibrations of the glass with PET-MAD, 6 runs (152 atoms): 3,662 to 5,825 s each on 4 vCPUs (AMD EPYC).", "r²SCAN relaxation of the glass in our DFT code, 6 runs (152 atoms): 61 to 230 s each on 16 vCPUs (AMD EPYC, Intel Xeon).", "levels of the glass in our DFT code, once with HSE06 and twice with dielectric-dependent PBE0, 6 runs (152 atoms): 126 to 235 s each on 16 vCPUs (AMD EPYC, Intel Xeon).", "melt and quench of the insulator on the channel with PET-MAD, 10 runs (272 atoms): 765 to 1,690 s each on 16 vCPUs (AMD EPYC, Intel Xeon).", "r²SCAN relaxation of the stack in our DFT code, 10 runs (272 atoms): 64 to 218 s each on 16 vCPUs (AMD EPYC)."]}